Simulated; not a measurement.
{"formula": "Sc2MnSi2", "space_group": "C2/m", "property": "relaxed structure and formation energy", "method": {"name": "r²SCAN", "program": "dft", "known_error": "On magnetic metals in our tests, it missed measured formation enthalpies by 0.08 eV per atom and volumes by 2% on average. Its competing phases and elements may have used any of our builds. Put on one zero, their energies agreed within 0.13 meV per atom in nine of ten, but about one magnetic run in fifty ended in another state."}, "notes": ["A learned potential took the relaxation's first steps, and DFT finished it. No distortion of lower symmetry was looked for, except any that an order of spins or orbitals brings, so the crystal may be unstable against one.", "The hull is built from a list of measured and predicted phases of these elements, in the same method. Most of those were relaxed by a learned potential and then loosely by DFT, which in a few left the potential's cell as it was.", "In our tests the cohesive energies of 22 transition metals missed by 0.4 eV per atom on average, and a compound carries its elements' errors in proportion.", "The states at the Fermi level are averaged over about 0.1 eV.", "A label such as Sc1 counts that element's sites, in the structure's order.", "The formation energy is relative to hcp Sc (ferromagnetic in r²SCAN, unlike the real metal; the moments lower that metal by about 40 meV per Sc atom), antiferromagnetic δ-Mn (lower in r²SCAN than its usual form) and diamond Si.", "Our list of phases has no other structure of this formula, so none was compared.", "r²SCAN can give a metal moments that are too large, or that the real one lacks, and can choose the wrong order."], "structure": {"cell": {"a": 10.208, "b": 4.003, "c": 9.495, "beta": 117.76}, "sites": [["Sc", "4i", 0.0066, 0, 0.1777], ["Sc", "4i", 0.1844, 0, 0.6073], ["Mn", "4i", 0.2758, 0, 0.1326], ["Si", "4i", 0.366, 0, 0.9342], ["Si", "4i", 0.4832, 0, 0.6167]], "relaxed_in": "r²SCAN", "before_relaxation": {"source": "a calculated one from the Alexandria database", "space_group": "C2/m", "cell": {"a": 10.212, "b": 3.923, "c": 9.503, "beta": 118.51}, "sites": [["Sc", "4i", 0.005, 0, 0.1752], ["Sc", "4i", 0.1855, 0, 0.6089], ["Mn", "4i", 0.2757, 0, 0.1256], ["Si", "4i", 0.3632, 0, 0.9349], ["Si", "4i", 0.4903, 0, 0.6229]]}}, "values": {"formation_energy_eV_per_atom": -0.754, "energy_above_hull_meV_per_atom": 1, "cohesive_energy_eV_per_atom": 4.88, "band_gap_eV": 0.0, "states_at_fermi_level_per_eV_per_atom": 0.31, "unenhanced_sommerfeld_coefficient_mJ_per_K2_per_mol_of_atoms": 0.74, "density_g_per_cm3": 3.89, "volume_Å3_per_atom": 17.17, "magnetic_order": "antiferromagnetic", "kind_of_order_is_decided_in_this_method": true, "net_moment_μB_per_formula_unit": 0.0, "dimensions_of_bonding": 3, "is_polar": false, "nearest_neighbours_Å": {"Mn–Si": 2.38, "Si–Si": 2.4, "Sc–Si": 2.76}, "neighbours": {"Sc1": "6 Si (2 at 2.76, 2 at 2.85 and 2 at 2.88 Å), 4 Mn (3 at 2.97 and 1 at 3.01 Å) and 5 Sc at 3.31 to 3.61 Å [1 more Si at 3.44 Å]", "Sc2": "6 Si at 2.78 to 3.01 Å, 2 Mn at 3.06 Å and 7 Sc at 3.34 to 3.61 Å", "Mn": "4 Si (2 at 2.38, 1 at 2.45 and 1 at 2.50 Å), 6 Sc (3 at 2.97, 1 at 3.01 and 2 at 3.06 Å) and 2 Mn at 3.06 Å", "Si1": "3 Mn (2 at 2.38 and 1 at 2.45 Å), 1 Si at 2.42 Å and 5 Sc (1 at 2.78, 2 at 2.85 and 2 at 2.88 Å)", "Si2": "1 Si at 2.40 Å, 1 Mn at 2.50 Å and 7 Sc at 2.76 to 3.01 Å"}, "lowest_mixture_of_other_formulas": [{"formula": "ScMnSi", "space_group": "Pnma", "share_of_atoms": 0.6, "formation_energy_eV_per_atom": -0.679, "structure_is_by_analogy": true}, {"formula": "ScSi", "space_group": "Cmcm", "share_of_atoms": 0.4, "formation_energy_eV_per_atom": -0.87, "structure_is_from": "the Materials Project"}], "energy_above_that_mixture_meV_per_atom": 1}, "notes_on_the_results": {"notes": ["The relaxed crystal is itself among the listed phases, one built by analogy with a form of Sc₂FeSi₂."]}, "run_times": {"relaxation_and_ground_state": ["The learned potential PET-OMat, first guess at the structure, which DFT may not use (10 atoms): 11 s on 4 vCPUs (Intel Xeon).", "r²SCAN single point, 2 runs (10 atoms): 15 s (288 k-points, light settings) and 16 s (72 k-points, spin-polarised) on 4 vCPUs (AMD EPYC).", "r²SCAN single point, 18 runs (spin-polarised): from 8 s (10 atoms, 300 k-points, light settings) to 36 s (20 atoms, 160 k-points, light settings) on 16 vCPUs (AMD EPYC), summing to 5.6 min.", "r²SCAN relaxation, 4 runs: from 15 s (10 atoms, 240 k-points, 7 steps) to 39 s (20 atoms, 128 k-points, spin-polarised, 5 steps) on 16 vCPUs (AMD EPYC), summing to 1.8 min.", "r²SCAN single point with band energies (10 atoms, 540 k-points, bands at 348 k-points, spin-polarised): 50 s on 16 vCPUs (AMD EPYC).", "Together these used 2.2 vCPU-hours."]}}